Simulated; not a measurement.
{"formula": "K2Se", "space_group": "Fm-3m", "property": "the gap, split-off energies, and Rashba and valley splittings of an insulator", "method": {"name": "a study of the band edges with spin–orbit coupling, starting from the crystal as relaxed in r²SCAN+rVV10", "program": "dft", "settings": {"functional": "r2SCAN"}, "run_in": "r²SCAN with spin–orbit coupling", "as_run": ["The DFT code calculated the crystal again in r²SCAN with spin–orbit coupling, self-consistently and with no atom moved."], "in_general": "The DFT code finds the band edges self-consistently with spin–orbit coupling, on the ground state's structure. A Rashba or other linear coefficient is half the slope at which the spins' branches part, from where time reversal joins them. In r²SCAN, split-off energies lie typically 5% under the measurements in Carrier and Wei (arXiv:cond-mat/0403409). One giant Rashba splitting matches Sakano's photoemission (arXiv:1205.3005). The gaps are too narrow. The DFT code gives the levels and spins. Our own scripts take their differences and slopes, and take the crystal field out of a split-off energy by Hopfield's model."}, "notes": ["The DFT code calculated the crystal again in r²SCAN with spin–orbit coupling, self-consistently and with no atom moved.", "The crystal has an inversion, which with time reversal keeps every level twofold, so no band's spins are split."], "structure": {"cell": {"a": 7.628}, "sites": [["K", "8c", 0.25, 0.25, 0.25], ["Se", "4a", 0, 0, 0]], "relaxed_in": "r²SCAN+rVV10", "starting_structure": "a measured one from the Crystallography Open Database"}, "values": {"band_gap_with_spin–orbit_coupling_in_r²SCAN_in_eV": 2.5, "split-off_energy_of_the_valence_edge_in_r²SCAN_in_eV": null, "spin_splitting_at_the_valence_edge_in_r²SCAN_in_meV": 0, "linear_coefficient_of_the_valence_edge's_spin_splitting_in_r²SCAN_in_eV_Å": 0, "share_of_Rashba's_pattern_in_the_valence_edge's_spins_in_r²SCAN_in_%": 0, "share_of_the_valence_edge's_spins_on_one_axis_in_r²SCAN_in_%": null, "overall_share_of_the_valence_edge's_spins_on_one_axis_in_r²SCAN_in_%": null, "split-off_energy_of_the_conduction_edge_in_r²SCAN_in_eV": null, "spin_splitting_at_the_conduction_edge_in_r²SCAN_in_meV": 0, "linear_coefficient_of_the_conduction_edge's_spin_splitting_in_r²SCAN_in_eV_Å": 0, "share_of_Rashba's_pattern_in_the_conduction_edge's_spins_in_r²SCAN_in_%": 0, "share_of_the_conduction_edge's_spins_on_one_axis_in_r²SCAN_in_%": null, "overall_share_of_the_conduction_edge's_spins_on_one_axis_in_r²SCAN_in_%": null, "valley_splitting_of_the_valence_edge_in_r²SCAN_in_meV": 0}, "notes_on_the_results": {"notes": ["Band gap with the coupling: 2.50 eV, indirect, from X to Γ, against 2.59 eV without it.", "Without the coupling, neither edge is a threefold level that lies clear of the other bands, so no split-off energy is given."]}, "run_times": {"this_calculation": ["r²SCAN single point, 2 runs (3 atoms): 1 s (7×7×7 k-mesh) and 2 s (5×5×5 k-mesh) on 4 vCPUs.", "r²SCAN single point with band energies, 2 runs (3 atoms, 5×5×5 k-mesh): 1 s (bands at 12 k-points) and 2 s (bands at 30 k-points) on 4 vCPUs.", "r²SCAN+SOC single point with band energies (3 atoms, 5×5×5 k-mesh, with a search for the band edges over many further k-points): 10 s on 4 vCPUs (AMD EPYC).", "Together these used 64 vCPU-seconds."]}}